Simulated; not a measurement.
{"formula": "SrNi4Sn2", "space_group": "I4/mcm", "property": "orbital make-up of the electronic states", "method": {"name": "r²SCAN, with Löwdin's projections of the states", "program": "our DFT code", "known_error": "In our tests on 61 crystals, our DFT code and VASP agreed within 0.05 eV on a centre and 1 point on a share nine times in ten, but another choice of orbitals often changes a share by 10 to 60% of itself, and typically moves a centre by 0.1 eV, or by 0.3 for an early metal's d and 0.7 for a metal's p."}, "notes": ["Our DFT code projects the states on free atoms' orbitals, made orthogonal by Löwdin's method, and our own script averages over energy, so counts and shares are approximate.", "A shell's centre is the mean energy of the middle 80% of its filled states, over all its element's atoms, and its marks are the means around their 10% and 90% points. Its count includes its share of the bonds, so a formally empty shell has one too.", "Energies are from the Fermi level, and states are counted down to −12 eV, or −17 for Sn 5s and Sn 5p. A shell may have gaps between its marks, so its centre is a mean and needn't be a level. Weight in a distant band can pull a mark far out, and the centre too.", "Densities of states are of both spins, and are converged to about 5%, except beside narrow peaks and in dips. Those at the Fermi level are averaged over about 0.1 eV, so beside a steep edge they take in its tail.", "The rest of the states lies in shells that aren't named, such as most elements' outer s, or in no orbital, as between the atoms. Most metals' empty p shells aren't projected on, so their neighbours' counts and shares take in part of that weight.", "The empty d shell of Sr is projected on for the shares, and not for the counts.", "The d shell of Sr is wide enough to take in part of the neighbours' states, so its weight at the Fermi level can be too high.", "These states are calculated without spin–orbit coupling, which would split Sn 5p."], "values": {"filled_shells": {"Ni 3d": {"electrons_per_atom": 9.0, "centre_eV": -1.66, "lower_mark_eV": -3.1, "upper_mark_eV": -0.6}, "Sn 5s": {"electrons_per_atom": 1.5, "centre_eV": -8.13, "lower_mark_eV": -9.7, "upper_mark_eV": -4.1}, "Sn 5p": {"electrons_per_atom": 3.3, "centre_eV": -3.39, "lower_mark_eV": -5.5, "upper_mark_eV": -0.9}}, "states_at_the_fermi_level_per_eV_per_atom": 0.66, "mean_states_per_eV_per_atom_in_ranges_from_the_fermi_level": {"−1.5 to 0 eV": 1.71, "−0.3 to 0 eV": 0.69, "0 to 0.3 eV": 0.55, "0 to 1.5 eV": 0.42}, "shares_at_the_fermi_level_percent": {"Ni 3d": 62, "Sn 5p": 19, "Sr 4d": 8, "Sn 5s": 2, "the rest": 8}, "states_at_the_fermi_level_per_eV_per_atom_of_its_element": {"Sr 4d": 0.37, "Ni 3d": 0.72, "Sn 5s": 0.052, "Sn 5p": 0.44}}, "structure": {"cell": {"a": 7.839, "c": 7.718}, "sites": [["Sr", "4a", 0, 0, 0.25], ["Ni", "16l", 0.1345, 0.6345, 0.1615], ["Sn", "8h", 0.3392, 0.8392, 0]], "relaxed_in": "r²SCAN", "starting_structure": "a calculated one from the Materials Project"}, "ground_state": {"method": "r²SCAN", "program": "our DFT code", "energy_above_hull_meV_per_atom": 17, "magnetic_order": "none"}, "notes_on_the_results": {"notes": ["Within 1.5 eV of the Fermi level the density of states, per eV and atom and averaged over about 0.1 eV, is highest (2.70) at −0.95 eV. It stays above half of that from −1.53 to −0.38 eV, which reaches beyond those 1.5 eV. Within 1.5 eV of the Fermi level it is lowest (0.22) at the upper end of that range."]}, "run_times": {"this_property": ["Our DFT code, r²SCAN single point with density of states, 2 runs (14 atoms, 7×7×7 k-mesh, 12×12×12 k-mesh for the density of states): 27 to 35 s each on 16 vCPUs (AMD EPYC).", "Of these, the runs added for the analysis of the shells (methods run: r²SCAN) used 7.2 vCPU-minutes.", "Of these, the runs added for the analysis of the Fermi level (methods run: r²SCAN) used 9.3 vCPU-minutes.", "A calculation may also rest on runs that weren't added for it."]}}